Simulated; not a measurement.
{"material": "WSTe on MoS₂", "family": "stacked monolayers of transition-metal dichalcogenides", "design": {"first": "MoS2", "second": "WSTe"}, "what": "The band offsets of one monolayer on another. The barrier for an electron is the second sheet's conduction edge less the first's, and for a hole the first's valence edge less the second's. Where a sheet's two faces are of different elements, the one named last faces the other sheet. A polar sheet's free structure may be given either way up. No sheet's stability was tested. Structures are Cartesian, in Å.", "method": "Each free sheet is relaxed in r²SCAN+rVV10 within its structure type, after a rough relaxation in PBEsol. Its band edges against the vacuum are HSE06's, with r²SCAN's shift by spin–orbit coupling. A slightly strained common cell, relaxed in r²SCAN+rVV10, adds the dipole that joining makes. It stands for a twisted or incommensurate stack, on which the spacing and binding depend. The sheets' mixing of states and screening of each other are left out, as are excitons, and an alloy is one ordered cell. All is in VASP, without spin polarisation.", "check_against_measurements": {"summary": "Five measured barriers for electrons, all between dichalcogenides of Mo, W or Pt, were missed by 0.07 eV on average, and the difference between two that share a sheet by 0.13 eV, against 0.29 for predicting no change. Three are differences of excitons' energies that neglect their binding, so are probably too small (Baranowski 2017, Catanzaro 2023, Zhao 2024), one is converted from a valence offset (Li 2021, with Goryca 2019's gaps), and the only one from tunnelling spectra was missed by 0.26 eV (Zhang 2025). No polar sheet, no sheet of Zr, Hf or Pd, and no gap or binding energy was checked.", "properties": {"barrier for electrons": {"bar": "missed, with only five measured junctions and four independent changes, where it asks for six of each (their error in a change was 0.13 eV, against 0.29 for predicting none)", "least_change_taken_as_resolved": "0.3 eV"}}, "failed": {"barrier for holes": "an error in a change of 1.12 eV, against a bar of 0.35 and 1.07 for predicting no change, mostly through three doubtful measurements among nine"}}, "first": {"name": "MoS2", "formula": "MoS2", "structure_type": "trigonal prisms, like MoS₂", "edges_against_the_facing_vacuum_eV": {"r2SCAN": {"valence": -6.111, "conduction": -4.344}, "HSE06": {"valence": -6.361, "conduction": -4.207}, "HSE06_with_spin_orbit_shift": {"valence": -6.286, "conduction": -4.212}}, "edges_in_this_cell's_zone": ["K", "K"], "gap_eV": 2.074, "least_direct_gap_eV": 2.074, "vacuum_rise_from_far_to_facing_side_eV": 0.0, "before_relaxing": {"symbols": ["S", "Mo", "S"], "cell": [[3.1571, 0.0, 0.0], [-1.57855, 2.734129, 0.0], [0.0, 0.0, 17.153204]], "positions": [[-0.0, 1.822753, 7.0], [0.0, 0.0, 8.576602], [-0.0, 1.822753, 10.153204]]}, "relaxed": {"symbols": ["S", "Mo", "S"], "cell": [[3.174149, 0.0, 0.0], [-1.587075, 2.748894, 0.0], [0.0, 0.0, 17.111484]], "positions": [[-0.0, 1.832596, 7.0], [-0.0, 0.0, 8.555742], [-0.0, 1.832596, 10.111484]]}}, "second": {"name": "WSTe", "formula": "WTeS", "structure_type": "trigonal prisms, like MoS₂", "edges_against_the_facing_vacuum_eV": {"r2SCAN": {"valence": -4.419, "conduction": -3.064}, "HSE06": {"valence": -4.64, "conduction": -2.903}, "HSE06_with_spin_orbit_shift": {"valence": -4.597, "conduction": -2.948}}, "edges_in_this_cell's_zone": ["0.06 Å⁻¹ from Γ", "K"], "gap_eV": 1.649, "least_direct_gap_eV": 1.746, "vacuum_rise_from_far_to_facing_side_eV": -1.481, "before_relaxing": {"symbols": ["S", "W", "Te"], "cell": [[3.1702, 0.0, 0.0], [-1.5851, 2.745474, 0.0], [0.0, 0.0, 17.635568]], "positions": [[0.0, 1.830316, 7.0], [0.0, 0.0, 8.583144], [0.0, 1.830316, 10.635568]]}, "relaxed": {"symbols": ["S", "W", "Te"], "cell": [[3.349885, 0.0, 0.0], [-1.674943, 2.901086, 0.0], [0.0, 0.0, 17.371237]], "positions": [[-0.0, 1.934057, 7.0], [-0.0, 0.0, 8.476005], [-0.0, 1.934057, 10.371237]]}}, "alignment": "type II, with electrons in MoS₂ and holes in WSTe, 0.55 eV apart", "barriers_from_first_into_second_eV": {"electron": 1.104, "hole": -1.529}, "stack": {"principal_strains": [[0.007, 0.007], [-0.0069, -0.0069]], "spacing_A": 3.672, "rigid_binding_meV_per_A2": 18.54, "rise_of_second_sheet_by_the_dipole_eV": -0.16, "before_relaxing": {"symbols": ["S", "Mo", "S", "S", "Mo", "S", "S", "Mo", "S", "S", "Mo", "S", "S", "Mo", "S", "S", "Mo", "S", "S", "Mo", "S", "S", "Mo", "S", "S", "Mo", "S", "S", "Mo", "S", "S", "Mo", "S", "S", "Mo", "S", "S", "Mo", "S", "S", "W", "Te", "S", "W", "Te", "S", "W", "Te", "S", "W", "Te", "S", "W", "Te", "S", "W", "Te", "S", "W", "Te", "S", "W", "Te", "S", "W", "Te", "S", "W", "Te", "S", "W", "Te", "S", "W", "Te"], "cell": [[11.524727, 0.0, 0.0], [-5.762364, 9.980707, 0.0], [0.0, 0.0, 23.974721]], "positions": [[-1.329777, 7.933382, 7.0], [-2.659553, 9.21296, 8.555742], [-1.329777, 7.933382, 10.111484], [1.773035, 7.165635, 7.0], [0.443259, 8.445213, 8.555742], [1.773035, 7.165635, 10.111484], [4.875846, 6.397889, 7.0], [3.54607, 7.677467, 8.555742], [4.875846, 6.397889, 10.111484], [7.978657, 5.630142, 7.0], [6.648881, 6.90972, 8.555742], [7.978657, 5.630142, 10.111484], [-0.443259, 4.862395, 7.0], [-1.773035, 6.141973, 8.555742], [-0.443259, 4.862395, 10.111484], [2.659552, 4.094649, 7.0], [1.329776, 5.374227, 8.555742], [2.659552, 4.094649, 10.111484], [5.762363, 3.326902, 7.0], [4.432587, 4.60648, 8.555742], [5.762363, 3.326902, 10.111484], [8.865174, 2.559155, 7.0], [7.535398, 3.838733, 8.555742], [8.865174, 2.559155, 10.111484], [0.443258, 1.791409, 7.0], [-0.886518, 3.070987, 8.555742], [0.443258, 1.791409, 10.111484], [3.54607, 1.023662, 7.0], [2.216294, 2.30324, 8.555742], [3.54607, 1.023662, 10.111484], [6.648881, 0.255915, 7.0], [5.319105, 1.535493, 8.555742], [6.648881, 0.255915, 10.111484], [3.989328, 9.468875, 7.0], [8.421916, 0.767747, 8.555742], [3.989328, 9.468875, 10.111484], [-4.432588, 8.701129, 7.0], [0.0, 0.0, 8.555742], [-4.432588, 8.701129, 10.111484], [7.993151, 0.17, 16.974721], [8.953545, 1.833451, 15.498716], [7.993151, 0.17, 13.603484], [5.111969, 5.160354, 16.974721], [6.072363, 6.823804, 15.498716], [5.111969, 5.160354, 13.603484], [5.111969, 1.833452, 16.974721], [6.072363, 3.496902, 15.498716], [5.111969, 1.833452, 13.603484], [-0.650394, 8.487256, 16.974721], [6.072364, 0.17, 15.498716], [-0.650394, 8.487256, 13.603484], [2.230788, 6.823805, 16.974721], [3.191182, 8.487256, 15.498716], [2.230788, 6.823805, 13.603484], [2.230788, 3.496903, 16.974721], [3.191182, 5.160353, 15.498716], [2.230788, 3.496903, 13.603484], [2.230788, 0.17, 16.974721], [3.191182, 1.833451, 15.498716], [2.230788, 0.17, 13.603484], [-0.650394, 5.160354, 16.974721], [0.31, 6.823804, 15.498716], [-0.650394, 5.160354, 13.603484], [-0.650394, 1.833452, 16.974721], [0.31, 3.496902, 15.498716], [-0.650394, 1.833452, 13.603484], [5.111969, 8.487256, 16.974721], [0.31, 0.17, 15.498716], [5.111969, 8.487256, 13.603484], [-3.531576, 6.823805, 16.974721], [-2.571182, 8.487256, 15.498716], [-3.531576, 6.823805, 13.603484], [7.993151, 3.496903, 16.974721], [-2.571182, 5.160353, 15.498716], [7.993151, 3.496903, 13.603484]]}, "relaxed": {"symbols": ["S", "Mo", "S", "S", "Mo", "S", "S", "Mo", "S", "S", "Mo", "S", "S", "Mo", "S", "S", "Mo", "S", "S", "Mo", "S", "S", "Mo", "S", "S", "Mo", "S", "S", "Mo", "S", "S", "Mo", "S", "S", "Mo", "S", "S", "Mo", "S", "S", "W", "Te", "S", "W", "Te", "S", "W", "Te", "S", "W", "Te", "S", "W", "Te", "S", "W", "Te", "S", "W", "Te", "S", "W", "Te", "S", "W", "Te", "S", "W", "Te", "S", "W", "Te", "S", "W", "Te"], "cell": [[11.524727, 0.0, 0.0], [-5.762364, 9.980707, 0.0], [0.0, 0.0, 24.161561]], "positions": [[-1.329315, 7.933309, 7.000369], [-2.660321, 9.213245, 8.549922], [-1.333021, 7.931569, 10.095989], [1.772507, 7.165055, 7.000134], [0.441807, 8.445622, 8.548743], [1.77071, 7.168331, 10.093782], [4.874978, 6.398589, 7.000709], [3.545846, 7.678002, 8.549292], [4.875896, 6.399452, 10.099112], [7.978681, 5.631375, 7.000735], [6.649059, 6.909759, 8.550355], [7.979569, 5.626601, 10.099146], [-0.443614, 4.863007, 7.0], [-1.773422, 6.141186, 8.548565], [-0.441624, 4.859695, 10.092528], [2.658468, 4.094183, 7.0004], [1.330014, 5.374598, 8.547633], [2.661799, 4.097921, 10.095877], [5.762335, 3.326983, 7.000253], [4.433465, 4.60725, 8.549411], [5.763348, 3.327319, 10.102614], [8.866118, 2.559507, 7.000791], [7.535768, 3.838029, 8.549848], [8.865664, 2.556508, 10.100219], [0.443443, 1.790597, 7.000502], [-0.886174, 3.069817, 8.548606], [0.445287, 1.79242, 10.097387], [3.545797, 1.02261, 7.000859], [2.216817, 2.303606, 8.549402], [3.546708, 1.025382, 10.100962], [6.649688, 0.255213, 7.00088], [5.318829, 1.535957, 8.550062], [6.645808, 0.256277, 10.101154], [3.989762, 9.469285, 7.000708], [8.421407, 0.76722, 8.55002], [3.987334, 9.468845, 10.099484], [-4.433534, 8.701152, 7.000728], [-4.6e-05, -0.000286, 8.550501], [-4.431799, 8.700681, 10.099816], [7.993196, 0.170083, 17.161136], [8.953204, 1.834012, 15.676166], [7.994679, 0.170622, 13.768422], [5.111725, 5.160544, 17.161193], [6.072338, 6.823665, 15.675784], [5.112265, 5.157647, 13.768956], [5.111681, 1.833413, 17.161003], [6.072166, 3.496535, 15.676091], [5.112944, 1.832781, 13.76723], [-0.650642, 8.487389, 17.161338], [6.073511, 0.170524, 15.676306], [-0.647048, 8.489224, 13.771192], [2.230782, 6.823915, 17.161508], [3.192275, 8.487552, 15.676338], [2.233161, 6.821874, 13.773412], [2.230473, 3.496729, 17.161407], [3.19161, 5.159283, 15.677044], [2.229452, 3.494342, 13.772185], [2.23041, 0.169892, 17.161284], [3.19149, 1.832508, 15.676235], [2.231089, 0.170273, 13.768687], [-0.650726, 5.160504, 17.161561], [0.310755, 6.824343, 15.677603], [-0.651311, 5.162112, 13.774479], [-0.650587, 1.833367, 17.16133], [0.309445, 3.496526, 15.677244], [-0.653016, 1.834139, 13.770144], [5.111906, 8.487388, 17.161335], [0.310009, 0.169882, 15.675658], [5.112799, 8.486305, 13.768818], [-3.532003, 6.824127, 17.161333], [-2.570823, 8.48771, 15.676097], [-3.53093, 6.825586, 13.769734], [7.992857, 3.49712, 17.16109], [-2.572076, 5.161018, 15.676809], [7.991608, 3.498326, 13.768313]]}}, "run_times": ["r²SCAN+rVV10 relaxation of a free sheet in VASP, on 10×10 k-points, 2 runs (3 atoms): 214 to 247 s each on 16 vCPUs (AMD EPYC, Intel Xeon).", "r²SCAN and HSE06 bands of a free sheet in VASP, on 18×18 k-points, 2 runs (3 atoms): 207 to 421 s each on 16 vCPUs (AMD EPYC).", "r²SCAN bands of a free sheet with spin–orbit coupling in VASP, on 36×36 k-points, 2 runs (3 atoms): 238 to 406 s each on 16 vCPUs (AMD EPYC, Intel Xeon).", "r²SCAN+rVV10 search for the stack's spacing in VASP, on 2×2 k-points (75 atoms): 1,611 s on 60 vCPUs (AMD EPYC).", "r²SCAN+rVV10 relaxation of the stack in VASP, on 2×2 k-points (75 atoms): 1,104 s on 60 vCPUs (AMD EPYC).", "r²SCAN+rVV10 energy and dipole of the stack in VASP, on 2×2 k-points (75 atoms): 577 s on 60 vCPUs (AMD EPYC).", "r²SCAN+rVV10 energy and dipole of the stack's lower sheet in VASP, on 2×2 k-points (39 atoms): 409 s on 60 vCPUs (AMD EPYC).", "r²SCAN+rVV10 energy and dipole of the stack's upper sheet in VASP, on 2×2 k-points (36 atoms): 205 s on 60 vCPUs (AMD EPYC)."]}